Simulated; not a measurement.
{"material": "amorphous Al₄₀Si₃₀Mg₂₃P₇ oxide", "nominal_atomic_percent": {"Al": 15.36, "Mg": 8.83, "O": 61.61, "P": 2.69, "Si": 11.52}, "how_its_cells_were_made": "The learned potential PET-MAD-S 1.6 cooled 6 melts of about 100 atoms (starting temperature 3500 to 4000 K) at 76 to 89 K/ps, with its pressure corrected to DFT's, to 45% of their starting temperature, and then to 300 K in a few ps. VASP, in r²SCAN+rVV10 without spin, then relaxed each glass's atoms and volume at 0 K. Springs kept the hot anions from pairing. So fast a quench leaves more disorder than a real glass has, and the composition may really crystallise or unmix.", "cell": "Number 6 of 6. One cell's values scatter about the glass's.", "atoms_in_the_cell": {"Al": 15, "Mg": 9, "O": 61, "P": 3, "Si": 11}, "structure": {"method": "A learned potential's quench, last relaxed in r²SCAN+rVV10 by our DFT code.", "cubic_cell_side_angstrom": 10.417, "positions_angstrom": {"Al": [[4.27, 3.64, 2.07], [4.34, 7.56, 10.24], [1.49, 8.59, 9.01], [2.84, 3.12, 6.34], [5.6, 0.08, 9.14], [8.42, 6.53, 2.75], [4.44, 6.71, 2.4], [3.11, 0.14, 7.51], [9.4, 1.25, 2.26], [9.51, 4.11, 7.4], [6.77, 8.6, 0.74], [7.66, 9.51, 3.21], [9.26, 7.78, 0.47], [4.84, 6.37, 6.96], [1.03, 1.66, 8.68]], "Mg": [[2.74, 0.11, 0.1], [6.01, 9.73, 6.12], [8.34, 1.88, 5.15], [0.96, 1.08, 4.52], [9.99, 7.03, 6.76], [0.07, 4.53, 9.88], [6.38, 4.71, 4.15], [6.34, 1.52, 1.44], [1.41, 6.73, 0.88]], "O": [[1.38, 7.47, 7.69], [7.97, 4.83, 2.58], [2.45, 1.8, 7.43], [10.11, 0.93, 6.13], [9.61, 3.13, 4.27], [4.78, 5.05, 2.96], [5.42, 3.2, 0.71], [9.53, 0.74, 0.62], [6.61, 10.07, 1.88], [5.89, 7.69, 6.41], [4.21, 2.56, 5.37], [8.08, 2.41, 1.91], [8.32, 4.24, 10.41], [1.65, 5.54, 9.64], [1.09, 7.49, 5.29], [0.1, 3.13, 8.45], [5.65, 4.86, 6.34], [5.59, 2.91, 8.29], [9.58, 9.0, 7.06], [9.85, 6.31, 1.35], [1.97, 9.86, 4.06], [3.33, 6.58, 1.03], [3.45, 6.73, 6.03], [9.51, 7.05, 3.97], [0.42, 8.2, 10.28], [1.61, 3.0, 5.09], [7.92, 3.44, 6.99], [8.78, 0.4, 3.61], [5.49, 0.49, 4.67], [2.77, 9.28, 6.43], [3.1, 8.68, 9.66], [8.2, 6.59, 6.32], [6.66, 5.19, 8.61], [9.31, 5.51, 8.53], [1.41, 7.78, 2.73], [4.39, 1.2, 9.92], [1.0, 5.25, 3.76], [6.58, 2.76, 4.64], [5.64, 8.89, 9.78], [8.18, 8.18, 2.02], [7.34, 8.88, 4.8], [4.17, 6.29, 8.73], [4.89, 2.18, 2.96], [1.66, 10.36, 8.7], [5.59, 7.39, 1.28], [7.78, 6.88, 10.27], [2.85, 9.66, 1.76], [0.0, 4.86, 6.13], [3.51, 3.8, 9.65], [6.89, 6.56, 4.0], [2.84, 4.54, 7.32], [1.56, 1.84, 0.02], [7.06, 0.94, 9.77], [4.88, 0.07, 7.57], [10.36, 3.6, 1.27], [9.46, 0.62, 8.5], [3.74, 8.03, 3.46], [7.77, 0.39, 6.65], [2.58, 3.37, 1.91], [0.71, 1.55, 2.57], [8.29, 9.15, 10.1]], "P": [[9.21, 0.03, 7.0], [5.27, 1.95, 4.46], [2.56, 8.93, 3.04]], "Si": [[6.48, 4.03, 7.47], [2.3, 7.77, 6.35], [4.75, 2.81, 9.69], [8.69, 3.86, 1.54], [7.96, 5.55, 9.46], [0.4, 4.07, 4.76], [0.65, 6.85, 3.89], [2.97, 5.1, 8.83], [8.56, 0.29, 9.88], [1.28, 2.58, 1.45], [7.18, 7.36, 5.4]]}}, "density": {"method": "The volume that VASP's r²SCAN+rVV10 gave after the learned potential's quench.", "known_error": "It was 4% from the measured density (root mean square) in 45 oxide glasses and dense films.", "g_per_cm3": 2.94}, "thermal_conductivity": {"method": "Calculated by the harmonic theory of Allen and Feldman, in r²SCAN+rVV10 without spin, by our plane-wave PAW DFT code. That relaxed the cell's atoms again at its volume, to 0.003 eV/Å, and found its force constants by perturbation theory, at 500 eV and Γ. They were interpolated to 4×4×4 wavevectors, with the long-ranged forces of the Born charges. A mode's diffusivity sums its couplings to the others by the heat flux, and we gave that sum's delta function a Gaussian's standard deviation of 1.5 meV, which is four spacings of the lower half of the modes. The modes have Bose–Einstein statistics, and the structure is frozen at every temperature. Anharmonicity, the long free paths of sound waves, any electrons' heat and a film's interfaces are left out.", "known_error": "It usually reads low, and it failed its check on films. For about 55 bulk oxide glasses at room temperature, it gave a median 0.8 of the measured value, and 0.65 to 1.1 for eight in ten. About a quarter of those were measured as diffusivities, which we multiplied by our own heat capacities. For 19 oxide and nitride films the median was 0.8 too, but that range was 0.5 to 1.6, and it predicted the changes between one laboratory's films no better than assuming none. In–Zn and In–Ga–Zn oxides read 0.45 to 0.75, and no oxide of Hf or Zr could be checked. Other temperatures are nearly unchecked, and the cold values can be much lower still, as Si₃N₄'s was at 100 K.", "at_300_k_w_per_m_k": 1.13, "along_x_y_and_z_at_300_k_w_per_m_k": [1.15, 1.19, 1.05], "by_temperature_w_per_m_k": {"100 K": 0.502, "150 K": 0.745, "200 K": 0.919, "250 K": 1.04, "300 K": 1.13, "400 K": 1.25, "500 K": 1.32, "600 K": 1.36}}, "dielectric_response": {"method": "Perturbation theory in r²SCAN+rVV10 by our DFT code, on a shifted 2×2×2 mesh, with the ions' part from the harmonic modes at Γ. One soft mode can dominate that part in a cell.", "known_error": "These weren't themselves checked against measurements. In 356 oxide cells both constants were a median 2% above those of a method in VASP, whose static constant erred by about 25% against measured oxides. That one was 1.6 to 1.8 times too high for five of nine films with much La or Zr, and only 0.4 to 0.6 of the four highest measured constants, those of Nb₂O₅, SrTa₂O₆, LaLuO₃ and a bismuth borate.", "electronic_dielectric_constant": 2.64, "static_dielectric_constant": 7.96, "mean_born_charges_e": {"Al": 2.74, "Mg": 2.11, "O": -1.73, "P": 3.43, "Si": 3.18}}, "run_times": ["r²SCAN+rVV10 relaxation, perturbation theory with a field and Allen–Feldman sums in our DFT code (99 atoms): 419 s on 16 vCPUs (AMD EPYC)."]}